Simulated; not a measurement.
{"formula": "Cs2Hg3I8", "space_group": "Cm", "property": "an insulator's gap by self-consistent GW, with excitons in the screening", "method": {"name": "QSGW with the vertex, starting from the crystal as relaxed in r²SCAN+rVV10", "program": "VASP 6.6.1; our DFT code", "as_run": ["QSGW with the vertex, by VASP on top of our DFT code's G₀W₀, on the structure that r²SCAN+rVV10 relaxed in our DFT code, without spin–orbit coupling or phonons. Starting from HSE06, the levels and orbitals are iterated in both G and the screening, first plainly and then with the attraction between electrons and holes in the screening."], "by_quantity": ["band gap, least direct gap: QSGW with the vertex"], "in_general": "Quasiparticle self-consistent GW, with a vertex that adds the attraction between electrons and holes to its screening, and so removes most of plain QSGW's excess. A like method missed measured gaps by 0.3 eV on average over 101 crystals (Großmann and colleagues, 2025). Spin–orbit coupling and phonons, which both narrow gaps, are left out. Our DFT code calculates the first step and VASP the further cycles. Our own scripts extrapolate the first step in plane waves and k-points, add the cycles' change, corrected for their coarse mesh, and interpolate onto denser bands.", "caveats": ["The vertex's step is from 3 k-points, with 55 filled bands and 60 empty ones. The numerical error is about ±0.26 eV, its largest part from the vertex's bands and cycles."]}, "notes": ["QSGW with the vertex, by VASP on top of our DFT code's G₀W₀, on the structure that r²SCAN+rVV10 relaxed in our DFT code, without spin–orbit coupling or phonons. Starting from HSE06, the levels and orbitals are iterated in both G and the screening, first plainly and then with the attraction between electrons and holes in the screening.", "The attraction between electrons and holes makes the electrons screen more strongly, and that is what narrows the gap."], "values": {"band_gap_by_QSGW_with_the_vertex_in_eV": 3.55, "least_direct_gap_by_QSGW_with_the_vertex_in_eV": 3.55}, "structure": {"cell": {"a": 7.37, "b": 21.858, "c": 7.665, "beta": 110.16}, "sites": [["Cs", "4b", 0, 0.1309, 0], ["Hg", "2a", 0.2257, 0, 0.5516], ["Hg", "4b", 0.3784, 0.1942, 0.6405], ["I", "2a", 0.3204, 0, 0.9272], ["I", "2a", 0.8759, 0, 0.2753], ["I", "4b", 0.0101, 0.3067, 1.0202], ["I", "4b", 0.4606, 0.3086, 0.4961], ["I", "4b", 0.4777, 0.0943, 0.4646]], "relaxed_in": "r²SCAN+rVV10", "starting_structure": "a calculated one from the Materials Project"}, "notes_on_the_results": {"notes": ["Band gap by QSGW with the vertex: 3.55 eV, direct, at Γ.", "Between the two edge states HSE06 gives a gap of 2.61 eV, one step of GW from it gives 3.49, QSGW gives 3.90 and QSGW with the vertex gives 3.55.", "Spin–orbit coupling narrows r²SCAN's gap by 0.27 eV, which isn't included."], "on_the_method": {"uncertainty_of_the_calculation": {"band gap": "0.26 eV"}}}, "run_times": {"this_calculation": ["Our DFT code, G₀W₀@HSE06 quasiparticle energies with their ground state (13 atoms, 6 k-points, 1,423 bands, 100 eV screening cutoff): 1.7 min on 16 vCPUs (AMD EPYC).", "Our DFT code, G₀W₀@HSE06 quasiparticle energies with their ground state (13 atoms, 12 k-points, 1,423 bands, 100 eV screening cutoff): 3.0 min on 60 vCPUs (AMD EPYC).", "Our DFT code, G₀W₀@r²SCAN quasiparticle energies with their ground state, 2 runs (13 atoms, 1 k-point): 19 s (1,423 bands, 100 eV screening cutoff) and 68 s (1,523 bands, 105 eV screening cutoff) on 4 vCPUs (AMD EPYC).", "Our DFT code, G₀W₀@r²SCAN quasiparticle energies with their ground state (13 atoms, 1 k-point, 2,896 bands, 165 eV screening cutoff): 41 s on 16 vCPUs (AMD EPYC).", "Our DFT code, G₀W₀@r²SCAN quasiparticle energies with their ground state (13 atoms, 1 k-point, 5,625 bands, 260 eV screening cutoff): 1.8 min on 60 vCPUs (AMD EPYC).", "Our DFT code, r²SCAN+rVV10 single point with band energies, 2 runs (13 atoms, 20 k-points): 18 s (bands at 4 k-points) and 20 s (bands at 1 k-point) on 4 vCPUs.", "Our DFT code, r²SCAN single point (13 atoms, 20 k-points): 12 s on 4 vCPUs (AMD EPYC).", "Our DFT code, r²SCAN single point (13 atoms, 75 k-points): 31 s on 16 vCPUs (Intel Xeon).", "Our DFT code, r²SCAN single point with band energies (13 atoms, 20 k-points, bands at 53 k-points): 18 s on 16 vCPUs (AMD EPYC).", "Our DFT code, r²SCAN single point with band energies, 2 runs (13 atoms, 20 k-points): 16 s (bands at 1 k-point) and 22 s (bands at 5 k-points) on 4 vCPUs (AMD EPYC).", "Our DFT code, r²SCAN+SOC single point with band energies (13 atoms, 20 k-points, with a search for the band edges over many further k-points): 43 s on 16 vCPUs (AMD EPYC)."]}}